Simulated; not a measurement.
{"formula": "CsCdAuS2", "space_group": "Cmme", "property": "Seebeck coefficient against doping and temperature", "of": {"carriers": "holes"}, "method": {"name": "Boltzmann equation at a constant relaxation time, on HSE06's bands with spin–orbit coupling, as our own script fitted them to its levels and r²SCAN's", "program": "The DFT code and BoltzTraP2 26.3.1", "known_error": "In our only tests with gaps over 1 eV in r²SCAN, on three oxides and TiCoSb, whose gaps reach 2.2 eV, it fell short of all 14 measured coefficients, typically by a third."}, "notes": ["BoltzTraP2 interpolated the bands from 222 k-points that symmetry leaves distinct, and misses further points near the edges by about 2 meV.", "Each mass is that of one parabolic band with as many holes and the same conductivity or Seebeck coefficient.", "The values without an axis are for grains of all orientations side by side.", "While one sign of carrier conducts, the coefficient depends on how the relaxation time changes with energy, and not on its length. The second set of values has scattering in proportion to the density of states, which in doped crystals missed measurements by more, nearly always falling short, and sometimes had the wrong sign.", "Doping only moves the Fermi level in the static crystal's bands, which is crude at 10²¹ per cm³. Phonon drag and polarons are left out, and whether the crystal can be so doped or so heated isn't calculated.", "The remaining notes are on the crystal's structure and ground state.", "The gap in r²SCAN+rVV10 is typically 20 to 30% too narrow, by our tests.", "With spin–orbit coupling a gap in r²SCAN+rVV10 is usually too narrow, so it needn't be nearer the real one than the gap without."], "values": {"net_doping_per_cm3": [1e+18, 1e+19, 1e+20, 1e+21], "seebeck_coefficient_microvolt_per_K": {"300 K": [494, 301, 149, 66], "600 K": [640, 443, 260, 111], "900 K": [710, 512, 318, 143]}, "seebeck_coefficient_with_scattering_by_density_of_states_microvolt_per_K": {"300 K": [418, 224, 62, 25], "600 K": [527, 330, 147, 46], "900 K": [603, 405, 215, 75]}, "seebeck_coefficient_by_axis_microvolt_per_K": {"a": {"300 K": [500, 307, 156, 75], "600 K": [652, 456, 272, 115], "900 K": [716, 518, 323, 140]}, "b": {"300 K": [479, 285, 128, 30], "600 K": [598, 402, 217, 73], "900 K": [664, 466, 273, 104]}, "c": {"300 K": [498, 306, 157, 60], "600 K": [649, 452, 268, 124], "900 K": [736, 538, 345, 181]}}, "conductivity_over_relaxation_time_1e18_per_ohm_m_s": {"300 K": [0.032, 0.32, 2.9, 22], "600 K": [0.026, 0.26, 2.5, 20], "900 K": [0.021, 0.21, 2.1, 17]}, "conductivity_over_relaxation_time_by_axis_1e18_per_ohm_m_s": {"a": {"300 K": [0.054, 0.54, 5.1, 45], "600 K": [0.048, 0.47, 4.6, 40], "900 K": [0.041, 0.41, 4.0, 35]}, "b": {"300 K": [0.027, 0.27, 2.2, 9.6], "600 K": [0.018, 0.17, 1.6, 8.4], "900 K": [0.012, 0.12, 1.1, 7.1]}, "c": {"300 K": [0.015, 0.15, 1.4, 11], "600 K": [0.013, 0.13, 1.2, 10], "900 K": [0.011, 0.11, 1.1, 10]}}, "fermi_level_below_the_valence_band_top_eV": {"300 K": [-0.08, -0.02, 0.07, 0.21], "600 K": [-0.24, -0.12, 0.01, 0.19], "900 K": [-0.43, -0.25, -0.06, 0.16]}, "conductivity_mass_in_electron_masses": {"300 K": [0.88, 0.89, 0.98, 1.3], "600 K": [1.1, 1.1, 1.1, 1.4], "900 K": [1.3, 1.3, 1.4, 1.6]}, "seebeck_mass_in_electron_masses": {"300 K": [1.0, 1.0, 1.3, 2.2], "600 K": [1.6, 1.6, 1.7, 2.0], "900 K": [1.8, 1.8, 1.8, 1.9]}, "highest_power_factor_over_relaxation_time_1e10_W_per_m_K2_s": {"300 K": 12, "600 K": 26, "900 K": 36}, "doping_at_that_power_factor_per_cm3": {"300 K": 5e+20, "600 K": 6e+20, "900 K": 7e+20}, "seebeck_coefficient_at_that_power_factor_microvolt_per_K": {"300 K": 93, "600 K": 144, "900 K": 168}, "with_a_coefficient_of_at_least_100_microvolt_per_K": {"highest_power_factor_over_relaxation_time_1e10_W_per_m_K2_s": {"300 K": 11}, "doping_at_that_power_factor_per_cm3": {"300 K": 4e+20}, "seebeck_coefficient_at_that_power_factor_microvolt_per_K": {"300 K": 100}}, "gap_of_these_bands_eV": 2.94}, "structure": {"cell": {"a": 6.532, "b": 13.949, "c": 6.056}, "sites": [["Cs", "4g", 0, 0.25, 0.2713], ["Cd", "4a", 0.25, 0, 0], ["Au", "4d", 0, 0, 0.5], ["S", "8m", 0, 0.1103, 0.7869]], "relaxed_in": "r²SCAN+rVV10", "starting_structure": "a measured one from the Crystallography Open Database"}, "ground_state": {"method": "r²SCAN+rVV10", "program": "dft", "energy_above_hull_meV_per_atom": 0, "magnetic_order": "none"}, "notes_on_the_results": {"notes": ["The bands are r²SCAN's, corrected by a fit to HSE06's own levels at 38 k-points. Near the edges the fit misses a point that is left out of it by about 4 meV, on average.", "The bands have a gap of 2.94 eV, against a gap of 2.44 eV in r²SCAN with spin–orbit coupling.", "Within 0.3 eV of their top, the valence bands have maxima at the zone-boundary point k = (0, 0, 0.5) (one valley), at the zone-boundary point k = (0, 1, 0.5) (one valley, 0.11 eV lower) and at the zone-boundary point k = (0, 1, 0.5) (one valley, 0.24 eV lower). Here k is in the reciprocal axes of the conventional cell. Valleys with a barrier of under 15 meV between them count as one.", "The highest power factor is sought among the dopings of 10¹⁷ to 10²¹ per cm³ that give the coefficient the carriers' own sign, and leave the Fermi level within 0.5 eV of the gap. At 300 K its coefficient is under 100 μV/K in size, so the carriers' own conduction of heat would leave a poor thermoelectric."]}, "run_times": {"this_property": ["r²SCAN single point, 2 runs (10 atoms): 12 s (36 k-points) and 30 s (144 k-points) on 4 vCPUs (Intel Xeon).", "r²SCAN single point with band energies, 3 runs (10 atoms, 36 k-points): from 14 s (bands at 20 k-points) to 35 s (bands at 64 k-points) on 4 vCPUs (Intel Xeon), summing to 66 s.", "r²SCAN+SOC single point with band energies, 7 runs (10 atoms, 36 k-points): from 8 s (bands at 12 k-points) to 33 s (bands at 99 k-points) on 16 vCPUs (AMD EPYC), summing to 2.0 min.", "r²SCAN+SOC single point with band energies (10 atoms, 36 k-points, bands at 4 k-points): 16 s on 4 vCPUs (AMD EPYC).", "Gaussian-process model of a hybrid's correction to the bands, 3 runs: 1 to 2 s each on 4 vCPUs (AMD EPYC), summing to 4 s.", "HSE06+SOC single point with band energies, 3 runs (10 atoms, 3×3×3 k-mesh, light settings): from 76 s (bands at 9 k-points) to 2.1 min (bands at 12 k-points) on 16 vCPUs (AMD EPYC), summing to 4.9 min.", "BoltzTraP2, band interpolation and Boltzmann transport (10 atoms, 9 bands, 222 irreducible k-points): 5 s on 4 vCPUs (AMD EPYC).", "BoltzTraP2, band interpolation and search for valleys (10 atoms, 9 bands, 222 irreducible k-points): 3 s on 4 vCPUs (AMD EPYC).", "Together these used 2.0 vCPU-hours."]}}